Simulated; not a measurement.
{"formula": "Na3Mg2PaTe6", "space_group": "C2/m", "property": "refractive index and optical absorption", "method": {"name": "r²SCAN+rVV10 by independent particles, moved to HSE06's gap, without excitons, local fields, phonons or spin–orbit coupling", "program": "dft", "known_error": "In our tests on 54 crystals with direct gaps over 1.2 eV, it missed the refractive index measured below the gap by 3% on average, while Abbe numbers were about a quarter too high, and absorption near the edge was often only half the measured."}, "notes": ["If p, d or f levels of Pa and Te form a band edge, spin–orbit coupling mixes them, which can brighten a weak or forbidden transition, though not one that parity forbids. r²SCAN+rVV10 misplaces the f levels of Pa, so the transitions from or to them are unreliable.", "The onsets share the error of HSE06's gap. In our three tests on gaps that end in an empty f level, HSE06 without spin–orbit coupling lay 0 to 1.1 eV above the measured optical gap.", "Coordinates of k are in the reciprocal axes of the conventional cell.", "The remaining notes are on the crystal's structure and ground state.", "Few compounds of Pa have been made, so a missing competing phase is likelier than usual.", "The gap in r²SCAN+rVV10 is typically 20 to 30% too narrow, by our tests.", "With spin–orbit coupling a gap in r²SCAN+rVV10 is usually too narrow, so it needn't be nearer the real one than the gap without."], "caution": "Some of these results are doubtful; see the notes after them.", "values": {"refractive_index_at_long_wavelengths": 2.61, "electronic_permittivity": 6.83, "refractive_index_at_589_nm": 3.01, "refractive_index_at_589_nm_by_polarisation": {"perpendicular to the ab plane": 2.78, "along b": 3.12, "along a": 3.12}, "birefringence_at_long_wavelengths": 0.173, "birefringence_at_589_nm": 0.343, "abbe_number": null, "onset_of_direct_absorption_at_1_per_μm_eV": 2.35, "onset_above_band_gap_eV": 0.29, "onset_of_direct_absorption_at_10_per_μm_eV": 2.48, "direct_absorption_at_589_nm_per_μm": 0, "efficiency_of_an_ideal_solar_cell_0.5_μm_thick_by_direct_absorption_percent": 13.7}, "structure": {"cell": {"a": 7.423, "b": 12.849, "c": 7.829, "beta": 108.43}, "sites": [["Na", "2a", 0, 0, 0], ["Na", "4g", 0, 0.3351, 0], ["Mg", "4h", 0, 0.167, 0.5], ["Pa", "2d", 0, 0.5, 0.5], ["Te", "4i", 0.2397, 0, 0.7266], ["Te", "8j", 0.2435, 0.3322, 0.7281]], "relaxed_in": "r²SCAN+rVV10", "starting_structure": "a calculated one from the Alexandria database"}, "ground_state": {"method": "r²SCAN+rVV10", "program": "dft", "energy_above_hull_meV_per_atom": 0, "magnetic_order": "none"}, "notes_on_the_results": {"notes": ["Every transition is moved up by 0.86 eV, which makes the least direct gap 2.14 eV, as in HSE06. The band gap in HSE06 is 2.06 eV, and without phonons nothing is absorbed between the two.", "The transition across r²SCAN+rVV10's least direct gap, at a point near k = (0.32, 1, −0.33), is forbidden or nearly so: its Kane energy 2|p|²/m is under 0.01 eV. The first transition at that point whose mean Kane energy is 1 eV or more lies 1.89 eV higher.", "The polarisations' onsets lie close together: their spread, from where one reaches 1 per μm to where all do, is 0.07 eV.", "Up to 9 eV, the mean ε₂, smoothed by 0.1 eV, has peaks of 5.9 at 2.8 eV, 8.3 at 4.4 eV and 11 at 6.4 eV.", "The mean index rises by 0.6688 from 656 to 486 nm, for an Abbe number of 3.0, which doesn't count, since the crystal absorbs at or near those wavelengths.", "Sunlight (AM1.5G) offers 13.3 mA/cm² above the band gap of 2.06 eV, of which a film 500 nm thick on a mirror, with no reflection at its front, absorbs 8.5 by direct transitions. With only the radiative loss of a perfect absorber with that gap, a film's efficiency would be 13.7%.", "Spin–orbit coupling, which is left out, narrows the least direct gap by 0.27 eV, and may move the onsets by as much. The absorption at 589 nm could then be much stronger."]}, "run_times": {"this_property": ["HSE06 single point with band energies (12 atoms, 45 k-points, bands at 9 k-points): 6.2 min on 16 vCPUs (Intel Xeon).", "r²SCAN+rVV10 single point with independent-particle optics (12 atoms, 60 k-points, 30-point k-mesh for the optics, 153 bands, k·p interpolation between the k-points): 3.8 min on 4 vCPUs (Intel Xeon).", "r²SCAN+rVV10 single point with independent-particle optics (12 atoms, 60 k-points, 1 k-point for the optics, 32 empty bands): 81 s on 4 vCPUs (Intel Xeon).", "Together these used 2.0 vCPU-hours."]}}